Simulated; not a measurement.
{"formula": "Mg2Pb", "space_group": "Fm-3m", "property": "relaxed structure and ground state", "method": {"name": "r²SCAN+rVV10", "program": "dft", "spin_orbit_shift_from": {"band gap": "r²SCAN+rVV10+SOC", "formation energy": "r²SCAN+rVV10+SOC"}, "in_general": "The crystal is relaxed with density functional theory in a plane-wave PAW code, using r²SCAN+rVV10, with spin. That is r²SCAN, a meta-GGA functional, with the nonlocal rVV10 term for dispersion forces. DFT starts from a learned potential's guess (PET-MAD or PET-OMat) where that lies near the starting structure, and from the starting structure too where the guess goes far. A few collinear magnetic orders are tried wherever a moment survives, and the relaxation keeps the starting symmetry unless such an order lowers it. All this is at 0 K, for perfectly ordered crystals, without zero-point energy, spin–orbit coupling or a Hubbard U."}, "structure": {"cell": {"a": 6.806}, "sites": [["Mg", "8c", 0.25, 0.25, 0.25], ["Pb", "4a", 0, 0, 0]], "relaxed_in": "r²SCAN+rVV10", "starting_structure": "a measured one from the Crystallography Open Database", "before_relaxation": {"space_group": "Fm-3m", "cell": {"a": 6.815}, "sites": [["Mg", "8c", 0.25, 0.25, 0.25], ["Pb", "4a", 0, 0, 0]]}}, "values": {"volume_Å3_per_atom": 26.28, "density_g_per_cm3": 5.39, "formation_energy_eV_per_atom": -0.158, "cohesive_energy_eV_per_atom": 2.4, "band_gap_eV": 0.22, "least_direct_gap_eV": 0.7, "formation_energy_with_spin_orbit_eV_per_atom": -0.176, "band_gap_with_spin_orbit_eV": 0.0, "magnetic_order": "none"}, "measured": ["Measured at an unlisted temperature: a = 6.815 Å (Fässler and Kronseder, Zeitschrift für Kristallographie - New Crystal Structures 214, 438, 1999; COD 8101623). The relaxed volume is 0.4% smaller."], "notes_on_the_results": {"notes": ["Relaxed Mg₂Pb: space group Fm-3m, 3 atoms in the primitive cell, 26.28 Å³ per atom, 5.39 g/cm³", "Neighbours: Mg has 4 Pb at 2.95 Å and 6 Mg at 3.40 Å. Pb has 8 Mg at 2.95 Å [cube].", "Formation energy: −0.158 eV per atom, from hcp Mg (space group P6_3/mmc) and fcc Pb (space group Fm-3m).", "Magnetism: no moments survive from a start with parallel spins.", "Band gap (r²SCAN+rVV10): 0.22 eV, indirect, from Γ to X. The least direct gap is 0.70 eV, at Γ.", "Band gap in r²SCAN+rVV10, with spin–orbit coupling: none, as the valence and conduction bands overlap by at least 0.24 eV. Without it the gap is 0.22 eV.", "In r²SCAN+rVV10 the coupling lowers the formation energy by 0.018 eV per atom, to −0.176."]}, "run_times": {"this_calculation": ["r²SCAN+rVV10 single point, 5 runs (3 atoms): from 2 s (8×8×8 k-mesh) to 10 s (5×5×5 k-mesh, light settings) on 4 vCPUs (Intel Xeon), summing to 26 s.", "r²SCAN+rVV10 relaxation (3 atoms, 6×6×6 k-mesh, 4 steps): 5 s on 4 vCPUs (Intel Xeon).", "r²SCAN+rVV10 single point with band energies, 4 runs (3 atoms, 7×7×7 k-mesh): from 7 s (bands at 11 k-points) to 12 s (bands at 32 k-points) on 4 vCPUs (Intel Xeon), summing to 42 s.", "r²SCAN+rVV10+SOC single point with band energies (3 atoms, 5×5×5 k-mesh, bands at 8 k-points): 18 s on 4 vCPUs (Intel Xeon).", "Together these used 6.1 vCPU-minutes."]}}